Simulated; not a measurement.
{"series": "Crystals in Cmcm with 2 Zr and 2 X in the primitive cell: Hall coefficients", "what_changes": "the element X, and at times its site or the structure's type", "about": "These values are gathered from the members' own records, and the series may have further members that aren't given here. A pair of members is compared in the methods that have both. The methods disagree on it if two put it in opposite orders, each by more than any stated margin, and it's otherwise too close to tell if one is within that margin. Signs are counted likewise. A percentage is null where the mean size is within the margin. Agreement between methods doesn't show that they're right.", "quantities": [{"quantity": "the mean weak-field Hall coefficient at 295 K, for equal mean free paths, in 1e-10 m³/C", "methods_and_checks": ["Plane-wave PAW DFT, on perfect crystals at zero pressure, some of which may really be disordered, or stable only at another pressure or temperature. The main method is r²SCAN. Every method takes the main one's 0 K lattice. The transport is semiclassical, and the scattering isn't calculated: all states are assumed to have equal paths. The mean is a third of the Hall tensor's trace, and is negative for electrons. Our Hall coefficients missed their lab check, which was fixed beforehand for equal paths. In 15 nonmagnetic compounds at room temperature, two of them silicides and none an aluminide, the main method's differed from the measured ones by a median 59%, with one sign wrong, and 5 of 14 elements' signs were wrong too. For equal times the compounds' differed by 57%, with no sign wrong. With the phonons' own scattering they differed by 39%, with no sign wrong, in the 14 that gave a value. Most of the measurements are of films or were read off figures, and three doubtful ones were left out. Other studies of three of our worst misses, which we looked for only afterwards, differ from those used by up to tenfold and lie nearer to ours, so these figures may overstate our errors up to twofold."], "members": [{"member": "ZrAl (Cmcm)", "note": "In HSE06 the program warned of a possible lower state, with a gap or unpaired spins, though true metals can get that warning too. None was searched for. In r²SCAN its ρλ differs 3-fold between directions, so a polycrystal's Hall coefficient can lie far from this mean.", "r²SCAN": 4.93, "PBEsol": 4.95, "LAK": 4.84, "HSE06": 4.96, "r²SCAN with spin–orbit coupling": 4.94}, {"member": "ZrSi (Cmcm)", "note": "For a field along at least one axis, the Hall coefficient's sign depends on the scattering.", "r²SCAN": -10.1, "PBEsol": -10.4, "LAK": -10.2, "HSE06": -10.8, "r²SCAN with spin–orbit coupling": -10.3}, {"member": "ZrNi (Cmcm)", "note": "In HSE06 the program warned of a possible lower state, with a gap or unpaired spins, though true metals can get that warning too. None was searched for. Its lattice has imaginary harmonic phonons at 295 K in PBEsol, of up to 1.3i meV. Whether the real crystal keeps this structure wasn't calculated. For a field along at least one axis, the Hall coefficient's sign depends on the scattering. In r²SCAN its bands' parts of the mean Hall coefficient for equal paths nearly cancel, so unequal scattering could change even its sign.", "r²SCAN": -0.261, "PBEsol": -0.138, "LAK": -0.647, "HSE06": -1.36, "r²SCAN with spin–orbit coupling": -0.297}, {"member": "ZrPd (Cmcm)", "note": "In HSE06 the program warned of a possible lower state, with a gap or unpaired spins, though true metals can get that warning too. None was searched for. Its lattice has imaginary harmonic phonons at 295 K in r²SCAN, PBEsol and RPBE, of up to 4i meV. Whether the real crystal keeps this structure wasn't calculated.", "r²SCAN": -2.13, "PBEsol": -2.21, "LAK": -2.31, "HSE06": -2.48, "r²SCAN with spin–orbit coupling": -2.15}, {"member": "ZrPt (Cmcm)", "note": "In HSE06 the program warned of a possible lower state, with a gap or unpaired spins, though true metals can get that warning too. None was searched for. Its lattice has imaginary harmonic phonons at 295 K in r²SCAN, PBEsol and RPBE, of up to 4i meV. Whether the real crystal keeps this structure wasn't calculated.", "r²SCAN": -2.59, "PBEsol": -2.64, "LAK": -2.83, "HSE06": -3.73, "r²SCAN with spin–orbit coupling": -2.16}], "agreement": {"margin": 0.05, "all methods": {"on_each_member's_sign": {"agree": 5, "disagree": 0}, "on_each_pair's_order": {"agree": 9, "disagree": 0, "too_close_to_tell": 1}}, "PBEsol against r²SCAN": {"on_each_member's_sign": {"agree": 5, "disagree": 0}, "on_each_pair's_order": {"agree": 10, "disagree": 0}, "mean_difference": -0.0574, "mean_absolute_difference_as_percent_of_the_mean_size": 2.9, "mean_absolute_difference_in_changes_between_members_as_percent_of_their_mean_size": 2.9}, "LAK against r²SCAN": {"on_each_member's_sign": {"agree": 5, "disagree": 0}, "on_each_pair's_order": {"agree": 10, "disagree": 0}, "mean_difference": -0.199, "mean_absolute_difference_as_percent_of_the_mean_size": 5.0, "mean_absolute_difference_in_changes_between_members_as_percent_of_their_mean_size": 2.3}, "HSE06 against r²SCAN": {"on_each_member's_sign": {"agree": 5, "disagree": 0}, "on_each_pair's_order": {"agree": 10, "disagree": 0}, "mean_difference": -0.652, "mean_absolute_difference_as_percent_of_the_mean_size": 16.6, "mean_absolute_difference_in_changes_between_members_as_percent_of_their_mean_size": 9.5}, "r²SCAN with spin–orbit coupling against r²SCAN": {"on_each_member's_sign": {"agree": 5, "disagree": 0}, "on_each_pair's_order": {"agree": 9, "disagree": 0, "too_close_to_tell": 1}, "mean_difference": 0.0368, "mean_absolute_difference_as_percent_of_the_mean_size": 3.5, "mean_absolute_difference_in_changes_between_members_as_percent_of_their_mean_size": 4.0}}}, {"quantity": "the mean weak-field Hall coefficient at 295 K, for equal relaxation times, in 1e-10 m³/C", "methods_and_checks": ["Plane-wave PAW DFT, on perfect crystals at zero pressure, some of which may really be disordered, or stable only at another pressure or temperature. The main method is r²SCAN. Every method takes the main one's 0 K lattice. The transport is semiclassical, and the scattering isn't calculated: all states are assumed to have equal times. The mean is a third of the Hall tensor's trace, and is negative for electrons. Our Hall coefficients missed their lab check, which was fixed beforehand for equal paths. In 15 nonmagnetic compounds at room temperature, two of them silicides and none an aluminide, the main method's differed from the measured ones by a median 59%, with one sign wrong, and 5 of 14 elements' signs were wrong too. For equal times the compounds' differed by 57%, with no sign wrong. With the phonons' own scattering they differed by 39%, with no sign wrong, in the 14 that gave a value. Most of the measurements are of films or were read off figures, and three doubtful ones were left out. Other studies of three of our worst misses, which we looked for only afterwards, differ from those used by up to tenfold and lie nearer to ours, so these figures may overstate our errors up to twofold."], "members": [{"member": "ZrAl (Cmcm)", "note": "In HSE06 the program warned of a possible lower state, with a gap or unpaired spins, though true metals can get that warning too. None was searched for. In r²SCAN its ρλ differs 3-fold between directions, so a polycrystal's Hall coefficient can lie far from this mean.", "r²SCAN": 4.31, "PBEsol": 4.43, "LAK": 4.23, "HSE06": 4.38, "r²SCAN with spin–orbit coupling": 4.29}, {"member": "ZrSi (Cmcm)", "note": "For a field along at least one axis, the Hall coefficient's sign depends on the scattering.", "r²SCAN": -11.1, "PBEsol": -11.2, "LAK": -11.2, "HSE06": -11.8, "r²SCAN with spin–orbit coupling": -11.2}, {"member": "ZrNi (Cmcm)", "note": "In HSE06 the program warned of a possible lower state, with a gap or unpaired spins, though true metals can get that warning too. None was searched for. Its lattice has imaginary harmonic phonons at 295 K in PBEsol, of up to 1.3i meV. Whether the real crystal keeps this structure wasn't calculated. For a field along at least one axis, the Hall coefficient's sign depends on the scattering. In r²SCAN its bands' parts of the mean Hall coefficient for equal paths nearly cancel, so unequal scattering could change even its sign.", "r²SCAN": -1.59, "PBEsol": -1.3, "LAK": -2.16, "HSE06": -2.88, "r²SCAN with spin–orbit coupling": -1.61}, {"member": "ZrPd (Cmcm)", "note": "In HSE06 the program warned of a possible lower state, with a gap or unpaired spins, though true metals can get that warning too. None was searched for. Its lattice has imaginary harmonic phonons at 295 K in r²SCAN, PBEsol and RPBE, of up to 4i meV. Whether the real crystal keeps this structure wasn't calculated.", "r²SCAN": -3.45, "PBEsol": -3.11, "LAK": -3.88, "HSE06": -4.59, "r²SCAN with spin–orbit coupling": -3.41}, {"member": "ZrPt (Cmcm)", "note": "In HSE06 the program warned of a possible lower state, with a gap or unpaired spins, though true metals can get that warning too. None was searched for. Its lattice has imaginary harmonic phonons at 295 K in r²SCAN, PBEsol and RPBE, of up to 4i meV. Whether the real crystal keeps this structure wasn't calculated.", "r²SCAN": -2.9, "PBEsol": -3.03, "LAK": -3.37, "HSE06": -5.08, "r²SCAN with spin–orbit coupling": -2.33}], "agreement": {"margin": 0.05, "all methods": {"on_each_member's_sign": {"agree": 5, "disagree": 0}, "on_each_pair's_order": {"agree": 9, "disagree": 1}}, "PBEsol against r²SCAN": {"on_each_member's_sign": {"agree": 5, "disagree": 0}, "on_each_pair's_order": {"agree": 10, "disagree": 0}, "mean_difference": 0.104, "mean_absolute_difference_as_percent_of_the_mean_size": 4.2, "mean_absolute_difference_in_changes_between_members_as_percent_of_their_mean_size": 4.1}, "LAK against r²SCAN": {"on_each_member's_sign": {"agree": 5, "disagree": 0}, "on_each_pair's_order": {"agree": 10, "disagree": 0}, "mean_difference": -0.33, "mean_absolute_difference_as_percent_of_the_mean_size": 7.1, "mean_absolute_difference_in_changes_between_members_as_percent_of_their_mean_size": 4.1}, "HSE06 against r²SCAN": {"on_each_member's_sign": {"agree": 5, "disagree": 0}, "on_each_pair's_order": {"agree": 9, "disagree": 1}, "mean_difference": -1.05, "mean_absolute_difference_as_percent_of_the_mean_size": 23.0, "mean_absolute_difference_in_changes_between_members_as_percent_of_their_mean_size": 15.6}, "r²SCAN with spin–orbit coupling against r²SCAN": {"on_each_member's_sign": {"agree": 5, "disagree": 0}, "on_each_pair's_order": {"agree": 10, "disagree": 0}, "mean_difference": 0.094, "mean_absolute_difference_as_percent_of_the_mean_size": 3.2, "mean_absolute_difference_in_changes_between_members_as_percent_of_their_mean_size": 4.3}}}, {"quantity": "the mean weak-field Hall coefficient at 295 K, for the phonons' own scattering, in 1e-10 m³/C", "methods_and_checks": ["Plane-wave PAW DFT, on perfect crystals at zero pressure, some of which may really be disordered, or stable only at another pressure or temperature. The main method is r²SCAN. The linearised Boltzmann equation was solved at 295 K, at each functional's own 0 K lattice and without spin–orbit coupling, with harmonic phonons and their couplings from density-functional perturbation theory. It leaves out thermal expansion, anharmonicity, defects and all other scattering. The mean is a third of the Hall tensor's trace, and is negative for electrons. Our Hall coefficients missed their lab check, which was fixed beforehand for equal paths. In 15 nonmagnetic compounds at room temperature, two of them silicides and none an aluminide, the main method's differed from the measured ones by a median 59%, with one sign wrong, and 5 of 14 elements' signs were wrong too. For equal times the compounds' differed by 57%, with no sign wrong. With the phonons' own scattering they differed by 39%, with no sign wrong, in the 14 that gave a value. Most of the measurements are of films or were read off figures, and three doubtful ones were left out. Other studies of three of our worst misses, which we looked for only afterwards, differ from those used by up to tenfold and lie nearer to ours, so these figures may overstate our errors up to twofold."], "members": [{"member": "ZrAl (Cmcm)", "note": "In HSE06 the program warned of a possible lower state, with a gap or unpaired spins, though true metals can get that warning too. None was searched for. In r²SCAN its ρλ differs 3-fold between directions, so a polycrystal's Hall coefficient can lie far from this mean.", "r²SCAN": 5.33, "PBEsol": 5.23, "RPBE": 5.37}, {"member": "ZrSi (Cmcm)", "r²SCAN": -8.93, "PBEsol": -8.56, "RPBE": -9.3}, {"member": "ZrNi (Cmcm)", "note": "In HSE06 the program warned of a possible lower state, with a gap or unpaired spins, though true metals can get that warning too. None was searched for. Its lattice has imaginary harmonic phonons at 295 K in PBEsol, of up to 1.3i meV. Whether the real crystal keeps this structure wasn't calculated. There's no value in PBEsol.", "r²SCAN": -2.69, "RPBE": -2.5}, {"member": "ZrPd (Cmcm)", "note": "In HSE06 the program warned of a possible lower state, with a gap or unpaired spins, though true metals can get that warning too. None was searched for. Its lattice has imaginary harmonic phonons at 295 K in r²SCAN, PBEsol and RPBE, of up to 4i meV. Whether the real crystal keeps this structure wasn't calculated. There's no value in r²SCAN, PBEsol and RPBE."}, {"member": "ZrPt (Cmcm)", "note": "In HSE06 the program warned of a possible lower state, with a gap or unpaired spins, though true metals can get that warning too. None was searched for. Its lattice has imaginary harmonic phonons at 295 K in r²SCAN, PBEsol and RPBE, of up to 4i meV. Whether the real crystal keeps this structure wasn't calculated. There's no value in r²SCAN, PBEsol and RPBE."}], "agreement": {"margin": 0.05, "all methods": {"on_each_member's_sign": {"agree": 3, "disagree": 0}, "on_each_pair's_order": {"agree": 3, "disagree": 0}}, "RPBE against r²SCAN": {"on_each_member's_sign": {"agree": 3, "disagree": 0}, "on_each_pair's_order": {"agree": 3, "disagree": 0}, "mean_difference": -0.0467, "mean_absolute_difference_as_percent_of_the_mean_size": 3.5, "mean_absolute_difference_in_changes_between_members_as_percent_of_their_mean_size": 3.9}, "PBEsol against r²SCAN": {"on_each_member's_sign": {"agree": 2, "disagree": 0}, "on_each_pair's_order": {"agree": 1, "disagree": 0}, "mean_difference": 0.135, "mean_absolute_difference_as_percent_of_the_mean_size": 3.3, "mean_absolute_difference_in_changes_between_members_as_percent_of_their_mean_size": 3.3}}}, {"quantity": "the transverse magnetoresistance at 295 K, in 10 T and for a path of 10 nm, in %", "methods_and_checks": ["Plane-wave PAW DFT, on perfect crystals at zero pressure, some of which may really be disordered, or stable only at another pressure or temperature. The main method is r²SCAN. Every method takes the main one's 0 K lattice. The transport is semiclassical, and the scattering isn't calculated: all states are assumed to have equal paths. It's a mean over three axes at right angles, and has no lab check."], "members": [{"member": "ZrAl (Cmcm)", "note": "In HSE06 the program warned of a possible lower state, with a gap or unpaired spins, though true metals can get that warning too. None was searched for.", "r²SCAN": 0.8, "PBEsol": 0.86, "LAK": 0.74, "HSE06": 0.67, "r²SCAN with spin–orbit coupling": 0.83}, {"member": "ZrSi (Cmcm)", "r²SCAN": 2.2, "PBEsol": 2.1, "LAK": 2.2, "HSE06": 2.3, "r²SCAN with spin–orbit coupling": 2.0}, {"member": "ZrNi (Cmcm)", "note": "In HSE06 the program warned of a possible lower state, with a gap or unpaired spins, though true metals can get that warning too. None was searched for. Its lattice has imaginary harmonic phonons at 295 K in PBEsol, of up to 1.3i meV. Whether the real crystal keeps this structure wasn't calculated.", "r²SCAN": 1.0, "PBEsol": 1.1, "LAK": 1.0, "HSE06": 0.9, "r²SCAN with spin–orbit coupling": 0.97}, {"member": "ZrPd (Cmcm)", "note": "In HSE06 the program warned of a possible lower state, with a gap or unpaired spins, though true metals can get that warning too. None was searched for. Its lattice has imaginary harmonic phonons at 295 K in r²SCAN, PBEsol and RPBE, of up to 4i meV. Whether the real crystal keeps this structure wasn't calculated.", "r²SCAN": 1.1, "PBEsol": 1.3, "LAK": 1.1, "HSE06": 0.99, "r²SCAN with spin–orbit coupling": 1.1}, {"member": "ZrPt (Cmcm)", "note": "In HSE06 the program warned of a possible lower state, with a gap or unpaired spins, though true metals can get that warning too. None was searched for. Its lattice has imaginary harmonic phonons at 295 K in r²SCAN, PBEsol and RPBE, of up to 4i meV. Whether the real crystal keeps this structure wasn't calculated.", "r²SCAN": 1.8, "PBEsol": 1.8, "LAK": 1.7, "HSE06": 1.6, "r²SCAN with spin–orbit coupling": 1.2}], "agreement": {"margin": 0.01, "all methods": {"on_each_member's_sign": {"agree": 5, "disagree": 0}, "on_each_pair's_order": {"agree": 10, "disagree": 0}}, "PBEsol against r²SCAN": {"on_each_member's_sign": {"agree": 5, "disagree": 0}, "on_each_pair's_order": {"agree": 10, "disagree": 0}, "mean_difference": 0.052, "mean_absolute_difference_as_percent_of_the_mean_size": 6.7, "mean_absolute_difference_in_changes_between_members_as_percent_of_their_mean_size": 19.4}, "LAK against r²SCAN": {"on_each_member's_sign": {"agree": 5, "disagree": 0}, "on_each_pair's_order": {"agree": 10, "disagree": 0}, "mean_difference": -0.032, "mean_absolute_difference_as_percent_of_the_mean_size": 2.3, "mean_absolute_difference_in_changes_between_members_as_percent_of_their_mean_size": 7.2}, "HSE06 against r²SCAN": {"on_each_member's_sign": {"agree": 5, "disagree": 0}, "on_each_pair's_order": {"agree": 10, "disagree": 0}, "mean_difference": -0.088, "mean_absolute_difference_as_percent_of_the_mean_size": 9.3, "mean_absolute_difference_in_changes_between_members_as_percent_of_their_mean_size": 17.5}, "r²SCAN with spin–orbit coupling against r²SCAN": {"on_each_member's_sign": {"agree": 5, "disagree": 0}, "on_each_pair's_order": {"agree": 10, "disagree": 0}, "mean_difference": -0.16, "mean_absolute_difference_as_percent_of_the_mean_size": 12.5, "mean_absolute_difference_in_changes_between_members_as_percent_of_their_mean_size": 40.6}}}]}